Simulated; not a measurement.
{"formula": "La4PtPS2", "space_group": "P2/m", "property": "orbital make-up of the electronic states", "method": {"name": "r²SCAN+rVV10, with Löwdin's projections of the states", "program": "our DFT code", "known_error": "In our tests on 61 crystals, our DFT code and VASP agreed within 0.05 eV on a centre and 1 point on a share nine times in ten, but another choice of orbitals often changes a share by 10 to 60% of itself, and typically moves a centre by 0.1 eV, or by 0.3 for an early metal's d and 0.7 for a metal's p."}, "notes": ["Our DFT code projects the states on free atoms' orbitals, made orthogonal by Löwdin's method, and our own script averages over energy, so counts and shares are approximate.", "A shell's centre is the mean energy of the middle 80% of its filled states, over all its element's atoms, and its marks are the means around their 10% and 90% points. Its count includes its share of the bonds, so a formally empty shell has one too.", "Energies are from the Fermi level, and states are counted down to −12 eV, or −17 for La 5d, P 3p and S 3p. A shell may have gaps between its marks, so its centre is a mean and needn't be a level. Weight in a distant band can pull a mark far out, and the centre too.", "Densities of states are of both spins, and are converged to about 5%, except beside narrow peaks and in dips. Those at the Fermi level are averaged over about 0.1 eV, so beside a steep edge they take in its tail.", "The rest of the states lies in shells that aren't named, such as most elements' outer s, or in no orbital, as between the atoms. Most metals' empty p shells aren't projected on, so their neighbours' counts and shares take in part of that weight.", "The d shell of La is wide enough to take in part of the neighbours' states, so its weight in the filled states and at the Fermi level can be too high.", "The f shell of La is empty in the free atom, so its count is mixed in from other states, and its weight in the filled states and at the Fermi level depends much on the projection.", "These states are calculated without spin–orbit coupling, which would split Pt 5d."], "structure": {"cell": {"a": 7.322, "b": 4.177, "c": 7.346, "beta": 109.24}, "sites": [["La", "2m", 0.2495, 0, 0.7456], ["La", "2n", 0.2464, 0.5, 0.2493], ["Pt", "1a", 0, 0, 0], ["P", "1f", 0, 0.5, 0.5], ["S", "1e", 0.5, 0.5, 0], ["S", "1g", 0.5, 0, 0.5]], "relaxed_in": "r²SCAN+rVV10", "starting_structure": "a calculated one from the Alexandria database"}, "values": {"filled_shells": {"La 5d": {"electrons_per_atom": 2.0, "centre_eV": -2.89, "lower_mark_eV": null, "upper_mark_eV": -0.2}, "La 4f": {"electrons_per_atom": 0.2, "centre_eV": -2.67, "lower_mark_eV": -4.4, "upper_mark_eV": -0.2}, "Pt 5d": {"electrons_per_atom": 8.9, "centre_eV": -3.58, "lower_mark_eV": -4.1, "upper_mark_eV": -3.1}, "P 3p": {"electrons_per_atom": 3.8, "centre_eV": -2.39, "lower_mark_eV": -3.3, "upper_mark_eV": -2.1}, "S 3p": {"electrons_per_atom": 4.5, "centre_eV": -4.28, "lower_mark_eV": -4.9, "upper_mark_eV": -3.1}}, "states_at_the_fermi_level_per_eV_per_atom": 0.66, "mean_states_per_eV_per_atom_in_ranges_from_the_fermi_level": {"−1.5 to 0 eV": 0.25, "−0.3 to 0 eV": 0.74, "0 to 0.3 eV": 0.66, "0 to 1.5 eV": 0.73}, "shares_at_the_fermi_level_percent": {"La 5d": 76, "La 4f": 6, "Pt 5d": 3, "S 3p": 2, "P 3p": 2, "the rest": 12}, "states_at_the_fermi_level_per_eV_per_atom_of_its_element": {"La 5d": 1.01, "La 4f": 0.084, "Pt 5d": 0.14, "P 3p": 0.084, "S 3p": 0.044}}, "ground_state": {"method": "r²SCAN+rVV10", "program": "our DFT code", "energy_above_hull_meV_per_atom": 86, "magnetic_order": "none"}, "notes_on_the_results": {"notes": ["Part of La 5d lies far down, among the s bands, which pull its lower mark down to −7.4 eV, so that isn't given as a value.", "Within 1.5 eV of the Fermi level the density of states, per eV and atom and averaged over about 0.1 eV, is highest (1.13) at the upper end of that range. Unaveraged, it is under 0.002, as in a gap or a very light band, from about −1.73 to −0.78 eV."]}, "run_times": {"this_property": ["Our DFT code, r²SCAN+rVV10 single point with density of states (8 atoms, 225 k-points, 1,600-point k-mesh for the density of states): 36 s on 16 vCPUs (AMD EPYC)."]}}